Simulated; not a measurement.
{"formula": "Ba2NdRuO6", "space_group": "C2/m", "property": "surface energy and band edges", "of": {"face": "(0 0 1)", "termination": "half a plane of Nd, with O at 1.12 Å beneath it as cut"}, "method": {"name": "r²SCAN on a slab", "program": "our DFT code", "known_error": "Magnets with a gap are untested, and on ten faces of other crystals ionisation energies were on average 0.8 eV too low in r²SCAN and 0.4 eV off in HSE06, and up to 1.7 and 1.1 too low."}, "notes": ["The slab was started in the crystal's magnetic order, and no other was tried at the face.", "The band edges are the crystal's own, and leave out the face's states in the gap.", "The moments are sizes, for each element's outermost atoms, however deep those lie. Each is within a sphere whose radius is about 0.4 of its atom's shortest bond, so a change in that bond at the face changes the value by that alone.", "The cut leaves half of one plane on each side, and a face that ends in a whole plane can have very different values.", "The cut breaks 19.2 Ba–O (2.78 to 3.18 Å) and 9.6 Nd–O (2.32 Å) bonds per nm², for the two new faces together.", "The slab's atoms weren't shaken in DFT, so any distortion that orders the orbitals at the face may have been missed. In our tests with a U on six faces whose ions have a choice of orbitals, shaking lowered two surface energies, by 12 and 23%.", "The band edges leave out the 4f levels of Nd, which may really lie in the gap and set the ionisation energy or the affinity.", "The slab is bare and stoichiometric. A learned potential (PET-OMat) chose its cut and starting positions, from which r²SCAN relaxed it, with its middle held. A reconstruction may have been missed.", "The remaining notes are on the crystal's structure and ground state.", "Nd is calculated as trivalent, with its 4f electrons held in the core, so their moment and levels are left out. Its PAW file is pslibrary's, regenerated with an added f projector that was set by agreement with VASP.", "r²SCAN can choose the wrong magnetic order, or give one to a crystal that really has none."], "caution": "Some of these results are doubtful; see the notes after them.", "structure": {"cell": {"a": 10.4, "b": 5.999, "c": 6.043, "beta": 125.31}, "sites": [["Ba", "4i", 0.2487, 0, 0.7468], ["Nd", "2a", 0, 0, 0], ["Ru", "2d", 0, 0.5, 0.5], ["O", "4i", 0.2716, 0, 0.228], ["O", "8j", 0.0227, 0.2699, 0.2951]], "relaxed_in": "r²SCAN", "starting_structure": "a calculated one from the Materials Project", "slab": {"atoms": 100, "thickness_A": 24.7, "surface_cell": {"a": 6.0, "b": 10.39, "gamma": 90.0}}}, "values": {"surface_energy_J_per_m2": 1.38, "ionisation_energy_eV": 2.42, "electron_affinity_eV": 1.36, "gap_at_face_eV": 0.82, "filled_surface_states_above_valence_top_eV": 0.25, "tensile_surface_stress_averaged_over_directions_N_per_m": 1.1, "outer_atoms_move_out_from_slab_middle_A": {"Nd": -0.2}, "moment_within_spheres_of_topmost_atoms_μB": {"Ru": 1.44}, "their_moment_within_spheres_in_the_crystal_μB": {"Ru": 1.6}}, "ground_state": {"method": "r²SCAN", "program": "our DFT code", "energy_above_hull_meV_per_atom": 0, "magnetic_order_without_4f_moments": "antiferromagnetic"}, "notes_on_the_results": {"notes": ["A calculation of the band edges in HSE06 failed.", "The surface stress isn't converged with thickness: a thinner slab gives 1.3 N/m.", "The remaining notes are on the crystal's structure and ground state.", "Without a U, the gap in r²SCAN of a compound with moments on an open d shell can be several times too narrow.", "The ground state leaves out spin–orbit coupling, which is strong on Ru, and can change or remove the moments, and with them the order and any gap."]}, "run_times": {"this_property": ["The learned potential PET-OMat, first guess at the structure, which DFT may not use (20 atoms): 9 s on 4 vCPUs (AMD EPYC).", "The learned potential PET-OMat, screening and relaxations of candidate slabs, 3 runs (at most 96 atoms): from 89 s (1 face) to 4.3 min (12 faces) on 16 vCPUs (Intel Xeon), summing to 7.7 min.", "Our DFT code, r²SCAN single point, 16 runs (spin-polarised): from 11 s (20 atoms, 48 k-points) to 4.1 min (60 atoms, 25 k-points, cell with vacuum) on 16 vCPUs, summing to 24 min.", "Our DFT code, r²SCAN relaxation in a fixed cell, 6 runs (spin-polarised, cell with vacuum): from 64 s (40 atoms, 9 k-points, 6 steps) to 4.9 min (100 atoms, 12 k-points, 5 steps) on 16 vCPUs (AMD EPYC), summing to 16 min.", "Our DFT code, r²SCAN single point with band energies, 4 runs (spin-polarised): from 6 s (20 atoms, 24 k-points, bands at 1 k-point) to 7.6 min (100 atoms, 16 k-points, bands at 20 k-points, cell with vacuum) on 16 vCPUs, summing to 18 min.", "Our DFT code, HSE06 single point with band energies (20 atoms, 24 k-points, bands at 4 k-points, spin-polarised): 6.5 min on 16 vCPUs (Intel Xeon).", "Our DFT code, HSE06 single point (40 atoms, 9 k-points, spin-polarised, cell with vacuum): 45 min on 16 vCPUs (AMD EPYC).", "Our DFT code, HSE06 single point (60 atoms, 4 k-points, spin-polarised, cell with vacuum): 51 min on 32 vCPUs (AMD EPYC).", "Our DFT code, HSE06 single point, unfinished (60 atoms, 6 k-points, spin-polarised, cell with vacuum): 5.0 h on 16 vCPUs (Intel Xeon).", "Together these used 139 vCPU-hours.", "These runs were for 3 cuts of its faces together."]}}